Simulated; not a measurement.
{"formula": "HoMn2Ge2", "space_group": "I4/mmm", "property": "Bader charges", "method": {"name": "r²SCAN, with Bader's analysis of the density", "program": "our DFT code", "known_error": "In our tests on ten compounds of lanthanides with 4f in the core, our DFT code's charge on the lanthanide was 0.03 to 0.08 e higher than VASP's, and no other element's differed by more."}, "notes": ["A Bader charge is not an oxidation state: in a salt it's usually smaller, and in an alloy it also counts how the atoms share the space.", "Our own script averages the atoms' charges, and gives any maximum of the density on a bond between two like atoms of a non-metal or metalloid to those atoms.", "Electrons between the atoms, as in an electride, count as an atom's unless the density has a maximum there.", "The remaining notes are on the crystal's structure and ground state.", "Ho is calculated as trivalent, with its 4f electrons held in the core, so their moment and levels are left out. Its PAW file is pslibrary's, regenerated with an added f projector that was set by agreement with VASP.", "r²SCAN can give a metal moments that are too large, or that the real one lacks, and can choose the wrong order.", "r²SCAN's large moments on Mn made several metals' volumes over 5% too large in our tests."], "caution": "The crystal's structure or ground state is in some doubt; see the notes after the results.", "values": {"mean_charges_e": {"Ho": 1.62, "Mn": 0.39, "Ge": -1.2}, "mean_basin_volumes_Å3": {"Ho": 17.0, "Mn": 13.9, "Ge": 22.2}}, "structure": {"cell": {"a": 4.055, "c": 10.857}, "sites": [["Ho", "2a", 0, 0, 0], ["Mn", "4d", 0, 0.5, 0.25], ["Ge", "4e", 0, 0, 0.3849]], "relaxed_in": "r²SCAN", "starting_structure": "a calculated one from the Materials Project"}, "ground_state": {"method": "r²SCAN", "program": "our DFT code", "energy_above_hull_meV_per_atom": 0, "magnetic_order_without_4f_moments": "antiferromagnetic"}, "notes_on_the_results": {"notes": ["The remaining notes are on the crystal's structure and ground state.", "In its magnetic order, a distortion shifts atoms by up to 0.03 Å, which is averaged out in the structure that is given."]}, "run_times": {"this_property": ["Our DFT code, r²SCAN single point with Bader charges (20 atoms, 400 k-points, spin-polarised): 56 s on 16 vCPUs (AMD EPYC)."]}}